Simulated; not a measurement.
{"what": "The passage of one Ni atom through monolayer h-BN with a 21.8° tilt boundary of pentagons and heptagons, with B–B bonds.", "series": ["Metals through monolayer h-BN with a 21.8° tilt boundary of pentagons and heptagons, with B–B bonds (the metal changes)", "Ni through openings in monolayer h-BN (the opening changes)"], "method": "Plane-wave PAW DFT in our DFT code, with a smooth cutoff about 510 eV, Gaussian smearing of 0.01 eV, a dipole correction and a search for lower electronic states at each minimum and top. Structures, and every value that names no other method, are from r²SCAN+rVV10 on Γ alone, at its own lattice constant. The values of HSE06+rVV10, rev-vdW-DF2, RPBE are single points at those structures, and not their own minima or saddles. HSE06's rVV10 has our DFT code's own fitted damping. RPBE has no dispersion. The periodic cell is neutral, with one guest, and the sheet free-standing, with no substrate, metal film or field. Energies are static, with no zero-point or thermal terms, and with collinear spin and no spin–orbit coupling.", "search": "The learned potential PET-MAD-S 1.6 proposed the structures: it dropped the atom on up to ten spots of each face (or of one, where they're alike) and put it at 16 random places in the sheet, all within 2.3 Å of the defect's middle, and relaxed 11 ways through, of which 1 had its minima relaxed in DFT. The minima and tops given here were then relaxed in r²SCAN+rVV10, with every atom free and the cell fixed, the tops by a climbing elastic band. The atom was also dropped into the widest channel in r²SCAN+rVV10 itself. The path is the lowest over all those hops, which may be joined through copies by symmetry. Hops that looked far lower than the highest weren't climbed. No path was tried on which the atom stays behind in place of one of the sheet's, so a lower route may exist.", "lab_check": "The barriers are unchecked, as we found no measured one for a metal's passage through a known opening. Against related measurements, mostly on supported sheets or bulk crystals, r²SCAN+rVV10 missed two of our marks. Taking a top under the free atom's energy plus 0.3 eV as passable, it gave 4 of 5 reported outcomes (3 of them inferred with DFT's help), but not the only one that was blocked, Au at bilayer silica. For K on graphene it gave a binding 46% (0.46 eV) stronger, and a height just over 7% lower, than those on graphite, against marks of 25% and 7%. It met our marks on 6 bond lengths in graphene's holes (1.2% off on average; 4 are EXAFS fits of N-doped carbon powders) and on adatoms' sites and magnetism (5 of 6 right, but not Co's site).", "known_errors": "The search can miss a lower path or minimum. A second one, with other random starts and twice the effort, moved 5 of 58 random cases' barriers by over 0.1 eV: one down by 0.4 eV (53%), and four up by 8 to 14%. Another learned potential led DFT to a barrier over 0.1 eV lower in 2 of 27 (by 4 to 5%), and to such a deeper minimum in 1 of 28 (by 7% of its binding). Cells about twice as large moved 10 barriers by 0.05 eV on average (1.5% of their mean, but 45% of the smallest), and their binding energies by up to 7%, though the cases that depend most on the k-mesh weren't among them. In 4 cases VASP, on the same structures, differed by up to 0.02 eV in the barrier (at most 8%) and up to 0.13 eV in the binding energy (29% of that one).", "definitions": "A minimum counts if the guest has pulled none of the sheet's atoms from its place and lies within 3.1 Å of the defect's axis, or else only where no other was found. A landing is the lowest such one that an atom dropped from that side relaxed into, which can lie within the sheet, or at which the proposed paths stopped at over 0.5 Å from the middle on that side, if the way from there has the same top. A barrier is the path's top over that landing, so it leaves out the energy to get away again afterwards. The binding energy is the free atom's and the empty sheet's, less that of the deepest minimum that counts, which needn't lie on the path. A height is over the sheet's middle plane, as that lies about the atom. The solid metal is fcc Ni.", "empty_sheet": {"cell": "B48N48", "unstrained_lattice_constant_A": 2.499, "faces_are_alike": false, "widest_straight_channel_radius_to_the_nuclei_A": 1.59, "buckling_A": 2.13, "cell_moment_muB": {"r²SCAN+rVV10": 0.0, "HSE06+rVV10": 0.0, "rev-vdW-DF2": 0.0, "RPBE": 0.0}, "highest_filled_and_lowest_empty_level_from_the_upper_vacuum_eV": {"r²SCAN+rVV10": [-5.38, -2.05], "HSE06+rVV10": [-5.95, -1.81]}, "about": "The cell holds two opposed boundaries, 9.7 Å apart, and its sides were relaxed before the guest came. The second has the other element's like bonds, and the levels can be its."}, "free_atom_moment_muB": {"r²SCAN+rVV10": 2.0, "HSE06+rVV10": 2.0, "rev-vdW-DF2": 2.0, "RPBE": 2.0}, "energies": {"barrier_from_above_eV": {"r²SCAN+rVV10": 1.44, "HSE06+rVV10": 1.6, "rev-vdW-DF2": 1.63, "RPBE": 1.72}, "barrier_from_below_eV": {"r²SCAN+rVV10": 1.03, "HSE06+rVV10": 1.31, "rev-vdW-DF2": 1.18, "RPBE": 1.09}, "binding_energy_eV": {"r²SCAN+rVV10": 1.49, "HSE06+rVV10": 0.75, "rev-vdW-DF2": 1.96, "RPBE": 1.43}, "top_over_the_free_atom_eV": {"r²SCAN+rVV10": -0.05, "HSE06+rVV10": 0.85, "rev-vdW-DF2": -0.33, "RPBE": 0.29}, "deepest_minimum_over_the_solid_metal_eV": {"r²SCAN+rVV10": 3.36}, "top_over_the_solid_metal_eV": {"r²SCAN+rVV10": 4.8}, "deepest_minimum_over_an_adatom_on_the_perfect_sheet_eV": {"r²SCAN+rVV10": -0.83, "HSE06+rVV10": -0.52, "rev-vdW-DF2": -0.85, "RPBE": -1.0}, "top_over_an_adatom_on_the_perfect_sheet_eV": {"r²SCAN+rVV10": 0.61, "HSE06+rVV10": 1.08, "rev-vdW-DF2": 0.78, "RPBE": 0.72}}, "agreement": {"barrier_from_above": "The 4 functionals span 0.28 eV (19% of r²SCAN+rVV10's value), and agree on the sign.", "binding_energy": "The 4 functionals span 1.21 eV (81% of r²SCAN+rVV10's value), and agree on the sign.", "top_over_the_free_atom": "The 4 functionals span 1.18 eV, and differ in sign."}, "rates": {"about": "log₁₀ of the passages a second of an atom at the upper landing, by Arrhenius's law with an assumed, and not calculated, attempt frequency of 10¹³ per second. It leaves out getting away on the far side, and the atom's leaving by easier ways.", "at_100_C": {"r²SCAN+rVV10": -6.4, "HSE06+rVV10": -8.6, "rev-vdW-DF2": -9.0, "RPBE": -10.2, "spread_in_decades": 3.8}, "at_400_C": {"r²SCAN+rVV10": 2.2, "HSE06+rVV10": 1.0, "rev-vdW-DF2": 0.8, "RPBE": 0.1, "spread_in_decades": 2.1}}, "landing_from_above": {"height_A": 1.94, "nearest_neighbours_A": {"B": [1.86, 1.86]}, "guest_hirshfeld_moment_muB": 0.0, "guest_bader_charge_e": -0.18, "largest_move_of_a_sheet_atom_A": 0.46, "cell_moment_muB": {"r²SCAN+rVV10": 0.0, "HSE06+rVV10": 0.0, "rev-vdW-DF2": 0.0, "RPBE": 0.0}, "highest_filled_and_lowest_empty_level_from_the_upper_vacuum_eV": {"r²SCAN+rVV10": [-4.05, -2.63], "HSE06+rVV10": [-4.92, -2.26]}}, "landing_from_below": {"height_A": -1.34, "nearest_neighbours_A": {"B": [2.09, 2.09], "N": [2.1, 2.11]}, "guest_hirshfeld_moment_muB": 0.0, "guest_bader_charge_e": 0.35, "largest_move_of_a_sheet_atom_A": 0.16, "cell_moment_muB": {"r²SCAN+rVV10": 0.0, "HSE06+rVV10": 0.0, "rev-vdW-DF2": 0.0, "RPBE": 0.0}, "highest_filled_and_lowest_empty_level_from_the_upper_vacuum_eV": {"r²SCAN+rVV10": [-4.02, -2.47], "HSE06+rVV10": [-4.86, -2.18]}}, "top_of_the_path": {"height_A": -0.5, "nearest_neighbours_A": {"N": [1.77], "B": [1.84, 1.94, 2.0, 2.16]}, "guest_hirshfeld_moment_muB": 0.0, "guest_bader_charge_e": 0.22, "sheet_bonds_opened": ["B–N from 1.52 to 2.49 Å"], "largest_move_of_a_sheet_atom_A": 0.82, "cell_moment_muB": {"r²SCAN+rVV10": 0.0, "HSE06+rVV10": 0.0, "rev-vdW-DF2": 0.0, "RPBE": 0.0}, "highest_filled_and_lowest_empty_level_from_the_upper_vacuum_eV": {"r²SCAN+rVV10": [-4.35, -2.72], "HSE06+rVV10": [-5.33, -2.43]}, "energy_of_bending_the_sheet_alone_eV": 3.97}, "path": {"about": "From above to below, in r²SCAN+rVV10. Energies count from the landing from above, and the images' include the smearing's entropy.", "steps": [{"minimum_eV": 0.0, "height_A": 1.94, "nearest_neighbours_A": {"B": [1.86, 1.86]}}, {"hop": "climbed", "top_eV": 1.44, "images_height_A": [1.94, 1.47, 1.6, 1.19, 0.52, -0.5, -1.12, -1.22, -1.34], "images_eV": [0.0, 0.31, 0.71, 1.04, 1.12, 1.44, 1.04, 0.52, 0.4], "images_cell_moment_muB": [0, 0, 0, 0, 0, 0, 0, 0, 0]}, {"minimum_eV": 0.4, "height_A": -1.34, "nearest_neighbours_A": {"B": [2.09, 2.09], "N": [2.1, 2.11]}}], "crosses_this_far_from_the_axis_A": 0.3}, "structures": {"about": "Cartesian positions in Å, from r²SCAN+rVV10, of the guest and of 24 of the sheet's atoms about its way.", "cell": [[13.252, 0.0, 0.0], [0.0, 19.331, 0.0], [0.0, 0.0, 14.0]], "empty": ["N 2.84 1.18 1.08", "B 0.93 -3.14 0.40", "B 1.44 0.83 1.02", "B 1.44 -0.83 1.02", "N 0.45 -1.79 0.70", "B 3.67 0.00 1.03", "N 2.84 -1.18 1.08", "B -0.96 -1.41 0.66", "N -3.78 -1.18 1.08", "B -3.30 -2.42 0.64", "N -1.87 -2.55 0.48", "B -2.95 0.00 1.03", "N -1.51 0.00 0.80", "N -3.78 1.18 1.08", "B -3.30 2.42 0.64", "B -1.41 -3.88 0.17", "N -1.87 2.55 0.48", "B -1.41 3.88 0.17", "N 0.45 1.79 0.70", "B -0.96 1.41 0.66", "B 0.93 3.14 0.40", "N 0.00 4.20 0.11", "N 2.35 3.44 0.35", "B 3.33 2.42 0.64"], "landing_from_above": ["Ni 0.82 0.00 2.90", "N 2.86 1.19 1.21", "B 0.94 -3.11 0.34", "B 1.44 1.00 1.45", "B 1.44 -1.00 1.46", "N 0.46 -1.79 0.75", "B 3.67 0.00 1.13", "N 2.86 -1.19 1.21", "B -0.95 -1.40 0.70", "N -3.78 -1.18 1.11", "B -3.30 -2.41 0.64", "N -1.87 -2.53 0.46", "B -2.95 0.00 1.06", "N -1.51 0.00 0.85", "N -3.78 1.18 1.11", "B -3.30 2.41 0.63", "B -1.41 -3.86 0.12", "N -1.87 2.53 0.45", "B -1.41 3.86 0.12", "N 0.46 1.79 0.75", "B -0.96 1.40 0.70", "B 0.94 3.11 0.34", "N 0.00 4.16 0.02", "N 2.36 3.41 0.29", "B 3.33 2.39 0.62"], "landing_from_below": ["Ni 0.51 0.01 -0.50", "N 2.86 1.18 1.18", "B 0.94 -3.11 0.31", "B 1.45 0.82 1.18", "B 1.45 -0.82 1.17", "N 0.46 -1.75 0.66", "B 3.69 0.00 1.11", "N 2.86 -1.18 1.17", "B -0.98 -1.39 0.66", "N -3.79 -1.18 1.15", "B -3.30 -2.41 0.65", "N -1.88 -2.53 0.44", "B -2.97 0.00 1.12", "N -1.54 0.00 0.91", "N -3.79 1.18 1.16", "B -3.30 2.41 0.66", "B -1.41 -3.86 0.11", "N -1.88 2.53 0.46", "B -1.41 3.86 0.13", "N 0.46 1.75 0.67", "B -0.98 1.39 0.67", "B 0.94 3.11 0.33", "N 0.00 4.16 0.04", "N 2.36 3.41 0.30", "B 3.33 2.39 0.65"], "top_of_the_path": ["Ni -0.22 0.13 0.61", "N 2.89 1.22 1.09", "B 0.89 -3.25 0.60", "B 1.48 1.02 1.17", "B 1.40 -0.85 1.03", "N 0.40 -1.94 1.06", "B 3.67 0.03 0.89", "N 2.80 -1.13 0.92", "B -1.10 -1.75 1.23", "N -3.92 -1.31 1.32", "B -3.41 -2.58 0.97", "N -1.98 -2.85 0.98", "B -3.04 -0.16 1.35", "N -1.67 -0.44 1.46", "N -3.74 1.11 1.11", "B -3.25 2.42 0.83", "B -1.47 -4.08 0.46", "N -1.82 2.75 0.91", "B -1.36 4.08 0.54", "N 0.62 2.17 1.30", "B -0.75 1.83 1.06", "B 1.07 3.44 0.84", "N 0.06 4.41 0.49", "N 2.47 3.61 0.60", "B 3.39 2.50 0.74"]}, "run_times": ["relaxation with r²SCAN+rVV10 in our DFT code (2 atoms): 4 s on 8 vCPUs (AMD EPYC).", "starting structures, relaxed by the learned potential PET-MAD-S 1.6 (96 atoms): 117 s on 4 vCPUs (AMD EPYC).", "relaxation with r²SCAN+rVV10 in our DFT code (96 atoms): 33 s on 16 vCPUs (AMD EPYC).", "r²SCAN+rVV10 relaxations in our DFT code, with searches for lower electronic states, 11 runs (96 to 97 atoms): 25 to 695 s each on 16 vCPUs (AMD EPYC, Intel Xeon).", "a search for resting places and paths, by the learned potential PET-MAD-S 1.6 (97 atoms): 1,251 s on 8 vCPUs (Intel Xeon).", "r²SCAN+rVV10 climbing elastic band in our DFT code, with a search for lower electronic states at its top (97 atoms): 840 s on 16 vCPUs (AMD EPYC).", "single points in our DFT code, with searches for lower electronic states, by r²SCAN+rVV10, rev-vdW-DF2, RPBE, 5 runs (1 to 97 atoms): 63 to 256 s each on 16 vCPUs (AMD EPYC, Intel Xeon).", "HSE06+rVV10 single point in our DFT code, started from r²SCAN+rVV10's, with searches for lower electronic states, 5 runs (1 to 97 atoms): 18 to 37 s each on one H200.", "single points in our DFT code, with searches for lower electronic states, by r²SCAN+rVV10 (96 atoms): 103 s on 16 vCPUs (Intel Xeon).", "r²SCAN+rVV10 relaxation of the solid metal in our DFT code (1 atoms): 9 s on 8 vCPUs (AMD EPYC)."]}